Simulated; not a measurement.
{"formula": "BaRhS2", "space_group": "Cmcm", "property": "Bader charges", "method": {"name": "r²SCAN+rVV10, with Bader's analysis of the density", "program": "our DFT code", "known_error": "In our tests on over 100 crystals, our DFT code's and VASP's mean charges of an element differed by 0.01 e in the median, and by about 0.3 e at most, in perchlorates, where our DFT code's match a calculation with all the electrons."}, "notes": ["A Bader charge is not an oxidation state: in a salt it's usually smaller, and in an alloy it also counts how the atoms share the space.", "Our own script averages the atoms' charges, and gives any maximum of the density on a bond between two like atoms of a non-metal or metalloid to those atoms.", "Electrons between the atoms, as in an electride, count as an atom's unless the density has a maximum there."], "caution": "The crystal's structure or ground state is in some doubt; see the notes after the results.", "values": {"mean_charges_e": {"Ba": 1.5, "Rh": 0.31, "S": -0.91}, "mean_basin_volumes_Å3": {"Ba": 26.0, "Rh": 20.1, "S": 25.8}}, "structure": {"cell": {"a": 6.725, "b": 10.755, "c": 5.404}, "sites": [["Ba", "4c", 0, 0.3501, 0.25], ["Rh", "4a", 0, 0, 0], ["S", "8g", 0.2352, 0.0992, 0.25]], "relaxed_in": "r²SCAN+rVV10", "starting_structure": "a calculated one from the Alexandria database"}, "ground_state": {"method": "r²SCAN+rVV10", "program": "our DFT code", "energy_above_hull_meV_per_atom": 112, "magnetic_order": "ferromagnetic", "kind_of_order_is_decided_in_this_method": false}, "notes_on_the_results": {"notes": ["The remaining notes are on the crystal's structure and ground state.", "The magnetic order is undecided, since the lowest states are too close to rank with confidence. DFT often gives a metal weak moments that the real one lacks, so this one's may not be real."]}, "run_times": {"this_property": ["Our DFT code, r²SCAN+rVV10 single point with Bader charges (8 atoms, 512 k-points, spin-polarised): 47 s on 16 vCPUs (Intel Xeon)."]}}